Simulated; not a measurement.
{"formula": "TlSb(AsO4)2", "space_group": "P-3", "property": "lattice thermal conductivity", "of": {"temperature_K": 300}, "method": {"name": "the phonons' Boltzmann equation by relaxation times, with three-phonon and isotope scattering, and wave-like tunnelling between branches, on forces from r²SCAN", "program": "The DFT code and phono3py 4.13, with our own scripts for the force constants", "known_error": "In our tests near 300 K, some in PBEsol, crystals that were too anharmonic for this method or had imaginary modes came out at 0.3 to 4 times the measured value."}, "notes": ["The crystal is taken as perfectly ordered, and any mixing of its elements on one kind of site, as in a solid solution, would usually lower the conductivity, and greatly if their masses differ widely.", "Wavevectors q are in the reciprocal axes of the conventional cell.", "The vibrations are calculated without spin–orbit coupling, which can shift them with such heavy atoms.", "The remaining notes are on the crystal's structure and ground state.", "The gap in r²SCAN is typically 20 to 30% too narrow, by our tests."], "caution": "Some of these results are doubtful; see the notes after them.", "structure": {"cell": {"a": 4.949, "c": 8.896}, "sites": [["Tl", "1a", 0, 0, 0], ["Sb", "1b", 0, 0, 0.5], ["As", "2d", "1/3", "2/3", 0.297], ["O", "2d", "1/3", "2/3", 0.1137], ["O", "6g", 0.0261, 0.3319, 0.3679]], "relaxed_in": "r²SCAN", "starting_structure": "a calculated one, made by putting other elements into a structure from the Materials Project or the Crystallography Open Database and relaxing it with the learned potential PET-OMat"}, "values": {"conductivity_W_per_m_K": null}, "ground_state": {"method": "r²SCAN", "program": "dft", "energy_above_hull_meV_per_atom": 0, "magnetic_order": "none"}, "notes_on_the_results": {"notes": ["The conductivity isn't settled, since the fitted force constants give imaginary phonons, among them one of 10i cm⁻¹ at q = (1/4, −1/12, 1/12) (in the Brillouin zone of P-3), moving the atoms mostly perpendicular to c, with 96% of its kinetic energy on Tl, so the crystal may be unstable at 0 K in this method, though the error from the fit or the k-points can be as large in a soft mode.", "With the imaginary modes simply left out, phono3py gives 0.79 W/(m K) at 300 K, as a mean over directions, with principal values from 0.56 to 0.91. That is by relaxation times and tunnelling, and without four-phonon scattering. It may be far off, and counts as no value. In our test in DFT, five real crystals with modes of up to 110i cm⁻¹ came out at 0.3 to 1.9 times their measured conductivities.", "Its harmonic spectrum, by frozen waves, leaves it unsettled whether any mode is imaginary. The lowest came out at 4i cm⁻¹ at M."]}, "run_times": {"this_property": ["Drawing of randomly displaced supercells: 2 s on 4 vCPUs (AMD EPYC).", "r²SCAN single point, 72 runs: from 14 s (36 atoms, 2×2×2 k-mesh) to 41 s (60 atoms, 4 k-points) on 4 vCPUs, summing to 29 min.", "r²SCAN single point, 50 runs: from 5 s to 23 s (both of those: 48 atoms, 2×2×2 k-mesh) on 16 vCPUs, summing to 9.6 min.", "r²SCAN DFPT permittivity and Born charges with their ground state (12 atoms, 75 k-points, further k-points of its own for the field's response): 18 s on 16 vCPUs (Intel Xeon).", "phono3py, harmonic phonons, after a fit of force constants to given forces (12 atoms, 847 q-points): 51 s on 16 vCPUs (AMD EPYC).", "phono3py, phonon Boltzmann transport by relaxation times with three-phonon scattering, after a fit of force constants to given forces (12 atoms, 847 q-points): 5.0 min on 16 vCPUs (AMD EPYC).", "Together these used 6.1 vCPU-hours."]}}